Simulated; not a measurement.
{"formula": "La2MgZnTe5", "space_group": "Cmc2_1", "property": "point defect", "of": {"defect": "Li on Mg's site"}, "method": {"name": "r²SCAN+rVV10 supercell at one k-point, searched from several starting structures in PBEsol, corrected for its size, and set against HSE06's band edges", "program": "VASP 6.6.1, with our DFT code for the band edges and the permittivity, and pydefect 0.10.1 for the correction", "known_error": "Twenty-four acceptors' levels were 0.26 eV from measured ones on average, and mostly too deep; formation energies were 0.5 eV off for Schottky and Frenkel pairs, nearly all in halides, and a like calculation of neutral oxygen vacancies was 0.8 eV off."}, "notes": ["Charges from +1 to −1 were calculated, in a supercell of 54 atoms whose images lie 11.5 Å apart. There, at one mean-value k-point, away from Γ, VASP relaxed eight defect structures with PBEsol, and then, with r²SCAN+rVV10, the best at each charge that the defect held. A relaxation stops, often at its first step in the second functional, once it is predicted to gain under 4 meV more in the first or 8 meV in the second, and that gain is counted. One that runs out of steps may have up to 50 meV left. The size correction (after Kumagai and Oba) uses a static permittivity of 19 to 20 by axis.", "Only the nearest neighbours are listed, so longer bonds may be left out.", "The remaining notes are on the crystal's structure and ground state.", "Without spin–orbit coupling, a narrow gap in r²SCAN+rVV10 of a compound of Sb, Te, Hg or Tl can be too wide as well as too narrow.", "With spin–orbit coupling a gap in r²SCAN+rVV10 is usually too narrow, so it needn't be nearer the real one than the gap without."], "caution": "Some of these results are doubtful; see the notes after them.", "structure": {"cell": {"a": 4.366, "b": 19.011, "c": 12.95}, "sites": [["La", "4a", 0, 0.1132, 0], ["La", "4a", 0, 0.1307, 0.3839], ["Mg", "4a", 0, 0.2025, 0.6738], ["Zn", "4a", 0, 0.4367, 0.2318], ["Te", "4a", 0, 0.0468, 0.6246], ["Te", "4a", 0, 0.2861, 0.0231], ["Te", "4a", 0, 0.3103, 0.3335], ["Te", "4a", 0, 0.3544, 0.688], ["Te", "4a", 0, 0.4977, 0.9078]], "relaxed_in": "r²SCAN+rVV10", "starting_structure": "a calculated one from the Alexandria database"}, "values": {"host_band_gap_eV": 1.37, "stable_charges": [0, -1], "transition_levels": [{"charges": "0/-1", "above_valence_band_eV": 0.02, "below_conduction_band_eV": 1.36, "kind": "shallow acceptor"}], "formation_energy_with_fermi_level_at_valence_band_top_eV": {"0": 0.74, "-1": 0.76}, "formation_energy_with_fermi_level_in_mid_gap_eV": 0.08, "growth_for_these_energies": {"favours_the_defect": "most", "chemical_potentials_from_elements_at_0_K_eV": {"Li": -1.54, "Mg": -1.6}, "in_equilibrium_with": ["the phases into which the crystal would decompose, in its place", "solid La₂Te₃ (structure by analogy)", "solid MgTe from the Materials Project", "solid La₆Te₁₁ from our own calculations", "solid Li₂Te from the Materials Project"]}}, "ground_state": {"method": "r²SCAN+rVV10", "program": "our DFT code", "energy_above_hull_meV_per_atom": 21, "magnetic_order": "none"}, "notes_on_the_results": {"notes": ["Aligned by the mean electrostatic potential, HSE06's valence-band top lies 0.24 eV below r²SCAN+rVV10's, and its conduction-band bottom 0.07 eV above r²SCAN+rVV10's, whose gap is 1.06 eV with the supercell's settings. These values leave out spin–orbit coupling, which narrows the ground state's gap by 0.20 eV. Unless it is said below, a deep level stays put while those edges move, so its depth changes by that edge's shift.", "The level (0/−1) is shallow: no deeper state of its hole was found by a search that began in PBEsol, and a hydrogen-like model with a calculated band mass of 0.53 free-electron masses binds it by roughly 0.019 eV.", "At a charge of −1, it has 6 Te at 2.93 to 3.06 Å and 2 Zn at 3.40 to 3.45 Å, where Mg had 6 Te at 2.89 to 3.03 Å and 2 Zn at 3.51 Å.", "These energies put the crystal 21 meV per atom above its competing phases of other formulas, which is within the functional's error, so it is taken as level with them, which narrows the chemical potentials' range or fixes them.", "Much of the conduction-band bottom lies on La, whose 4f levels r²SCAN+rVV10 misplaces, so the defect's levels are less sure than usual.", "With the Fermi level less than 0.61 eV below the conduction-band bottom its energy is below zero, so it would form until it had pushed the Fermi level back."]}, "run_times": {"this_property": ["Our DFT code, r²SCAN single point, 2 runs (18 atoms): 21 s (20 k-points) and 51 s (80 k-points) on 4 vCPUs (AMD EPYC).", "Our DFT code, r²SCAN single point with band energies (18 atoms, 20 k-points, bands at 48 k-points): 22 s on 16 vCPUs (AMD EPYC).", "Our DFT code, r²SCAN single point with band energies, 2 runs (18 atoms): 28 s (60 k-points, bands at 4 k-points) and 34 s (20 k-points, bands at 16 k-points) on 4 vCPUs (AMD EPYC).", "Our DFT code, HSE06 single point with band energies (18 atoms, 48 k-points, bands at 1 k-point): 13 min on 32 vCPUs (AMD EPYC).", "Our DFT code, r²SCAN DFPT Γ-point phonons, permittivity and Born charges with their ground state (18 atoms, 81 k-points, further k-points of its own for the field's response): 5.0 min on 16 vCPUs (AMD EPYC).", "pydefect, finite-size charge corrections, 7 runs: 2 s each on 4 vCPUs (Intel Xeon), summing to 14 s.", "Its runs, timed or not, include those on the perfect crystal, and any on an element, but not those behind its hull of competing phases."]}}